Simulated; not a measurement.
{"formula": "Sr2TaVO6", "space_group": "I4/m", "property": "electric field gradients and quadrupole couplings", "method": {"name": "r²SCAN+U (U = 1 eV on V)", "program": "dft", "known_error": "In our tests on 74 crystals, none a known magnet or with a U, 83 quadrupole couplings lay typically 10% from the measured ones, but small ones can be far off, and in four salts with nearly degenerate d orbitals Fe's Mössbauer splittings were mostly 1.6 to 3 times too large."}, "notes": ["The gradients are for atoms at rest. Vzz is the tensor's principal value of largest size. A coupling is the size of eQVzz/h, for the isotope's tabulated quadrupole moment Q (Stone, IAEA, INDC(NDS)-0833, 2021). A site's number counts its element's sites in the structure's order.", "Spin–orbit coupling is left out, which can move the gradients at and beside Ta. In our tests it moved some heavy elements' by next to nothing, and Bi's in Bi₂Se₃ by over half.", "The gradients are those of the magnetic state, whose order, uneven filling of the orbitals or slight distortion can give a site a gradient or an asymmetry that the structure's symmetry forbids. Where it makes a site's atoms differ, the largest is given. An NQR line leaves out the hyperfine field of that order, which would split it.", "The remaining notes are on the crystal's structure and ground state.", "In our tests on oxides, the gap in r²SCAN with a U missed measured ones by 0.5 eV on average, and was about as often too wide as too narrow.", "r²SCAN+U can choose the wrong magnetic order, or give one to a crystal that really has none.", "With a U, an order of the d orbitals can distort a crystal far more than it really does."], "caution": "Some of these results are doubtful; see the notes after them.", "values": {"sites": {"Sr": {"Vzz_1e21_V_per_m2": -2.54, "asymmetry": 0.0, "isotope": "87Sr", "quadrupole_coupling_size_MHz": 18.7, "highest_NQR_line_MHz": 3.12}, "Ta": {"Vzz_1e21_V_per_m2": -4.18, "asymmetry": 0.0, "isotope": "181Ta", "quadrupole_coupling_size_MHz": 320, "highest_NQR_line_MHz": 68.6}, "V": {"Vzz_1e21_V_per_m2": -7.91, "asymmetry": 0.0, "Vzz_axis": "along c (towards a neighbouring O)", "isotope": "51V", "quadrupole_coupling_size_MHz": 9.94, "highest_NQR_line_MHz": 2.13}, "O1": {"Vzz_1e21_V_per_m2": 1.74, "asymmetry": 0.0, "isotope": "17O", "quadrupole_coupling_size_MHz": 1.08, "highest_NQR_line_MHz": 0.324}, "O2": {"Vzz_1e21_V_per_m2": 1.95, "asymmetry": 0.83, "isotope": "17O", "quadrupole_coupling_size_MHz": 1.21, "highest_NQR_line_MHz": 0.329}}}, "structure": {"cell": {"a": 5.548, "c": 8.092}, "sites": [["Sr", "4d", 0, 0.5, 0.25], ["Ta", "2a", 0, 0, 0], ["V", "2b", 0, 0, 0.5], ["O", "4e", 0, 0, 0.2447], ["O", "8h", 0.2141, 0.286, 0]], "relaxed_in": "r²SCAN+U (U = 1 eV on V)", "starting_structure": "a calculated one from the Open Quantum Materials Database"}, "ground_state": {"method": "r²SCAN+U", "program": "dft", "energy_above_hull_meV_per_atom": 0, "magnetic_order": "antiferromagnetic"}, "notes_on_the_results": {"notes": ["By Löwdin's projections, V's d orbitals hold 3.26 electrons, and dxy + dx²−y² − (dxz + dyz)/2 − dz² is −0.71, with z along the axis of Vzz. These counts move charge from anions to cations, so they compare only between sites with like neighbours, and to about 0.03 electron. A positive imbalance makes Vzz more positive, but uneven p orbitals, which aren't counted, often outweigh it.", "Where the asymmetry is near 1, Vzz's sign and axis say little.", "The remaining notes are on the crystal's structure and ground state.", "The crystal's relaxation began in space group C2/m with 10 atoms in the primitive cell, and ended within 0.03 Å of the higher symmetry of space group I4/m.", "Against the structure on which the magnetic orders were first compared, the lowest one's relaxation strains the crystal by up to 1.8% and shifts atoms by up to 0.21 Å.", "The electrons with a U may settle in several states, and this is the lowest that a search found in this cell."]}, "run_times": {"this_property": ["r²SCAN+U single point with electric field gradients (20 atoms, 192 k-points, spin-polarised): 53 s on 16 vCPUs (AMD EPYC).", "r²SCAN+U single point (20 atoms, 192 k-points, spin-polarised): 77 s on 16 vCPUs (AMD EPYC).", "Together these used 35 vCPU-minutes."]}}